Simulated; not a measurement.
{"formula": "BaRuSn3", "space_group": "I4mm", "property": "optical response and colour of a metal", "method": {"name": "r²SCAN", "program": "dft", "known_error": "In our tests on 21 metals, its reflectance near 633 nm missed the measured one by 4 percentage points in the median, but by 19 to 28 in copper, TiN and AuAl₂, and in an earlier test by 38 in VN."}, "notes": ["The spectrum is that of independent particles, without local fields or spin–orbit coupling. The free electrons' damping isn't calculated, but taken as 0.1 eV. The transitions between bands are smeared by 0.1 eV, and their lifetimes, which would smooth peaks and dips, are left out.", "A reflectance is a flat surface's at normal incidence, and the colour is that of its mirror reflection in daylight. They and ε are means over polarisations. The film is free-standing and has that mean ε, and the sunlight is AM1.5G. The sphere is far smaller than the wavelength, and a value for a range is a mean over photon energy. The dip is the lowest clear local minimum from 390 to 750 nm, and its place is only rough.", "The lowest plasmon is taken as the first energy at which ε₁ rises through zero with an ε₂ under 2, or under 5 if that zero is sharp. The strongest peak of energy loss can lie far higher. Over 8 eV ε₁ often grazes zero, so the plasmon can be many eV wide, and another zero could have counted. Its energy hasn't been tested against measurement."], "structure": {"cell": {"a": 4.905, "c": 11.186}, "sites": [["Ba", "2a", 0, 0, 0], ["Ru", "2a", 0, 0, 0.3403], ["Sn", "2a", 0, 0, 0.5688], ["Sn", "4b", 0, 0.5, 0.2515]], "relaxed_in": "r²SCAN", "starting_structure": "a calculated one from the Alexandria database"}, "values": {"unscreened_plasma_energy_of_free_electrons_eV": 3.24, "least_unscreened_plasma_energy_over_polarisations_eV": 3.03, "polarisation_of_plasmon_and_onset": "along c", "lowest_plasmon_eV": 11.63, "interband_onset_eV": null, "reflectance_percent": {"450 nm": 42, "550 nm": 48, "633 nm": 51, "650 nm": 53}, "permittivity_at_633_nm": {"ε1": -2.1, "ε2": 14}, "dip_in_reflectance": {"wavelength_nm": 440, "reflectance_percent": 41}, "interband_ε2": {"0.5 eV": 56, "0.75 eV": 33, "1 eV": 29, "1.25 eV": 38, "1.5 eV": 23, "2 eV": 13, "3 eV": 13, "5 eV": 7.7}, "plasmonic_quality_−ε1/ε2_at_633_nm": 0.15, "colour_CIELAB": {"L*": 74, "a*": 0, "b*": 5, "C*": 5}, "sunlight_absorbed_by_an_opaque_piece_percent": 45, "daylight_through_a_10_nm_film_percent": 32, "width_of_hyperbolic_range_eV": 0.0, "absorption_of_a_small_sphere_in_water_um2_per_um3": {"400 to 700 nm": 18, "700 to 1350 nm": 5.5}, "mean_interband_ε2_from_800_to_2500_nm": 35}, "ground_state": {"method": "r²SCAN", "program": "dft", "energy_above_hull_meV_per_atom": 53, "magnetic_order": "none"}, "notes_on_the_results": {"notes": ["The free electrons' plasma energy is 3.24 eV (3.0 across c and 3.6 along c). The plasmon is given for light polarised along c, where the crystal conducts best. That polarisation's ε₁ first rises through zero at 2.92 eV, but with an ε₂ of 9.4 that is too damped to count as a plasmon. The lowest zero that is sharp, or has little loss, is the plasmon at 11.63 eV.", "Up to 8 eV, the mean ε₂ of the transitions between bands has a local peak of 40 at 1.2 eV. For light polarised along c, the ε₂ of the transitions between bands is already over 1 at 0.3 eV, the lowest energy that is looked at, so no onset is given. A clear window, in which it stays under 1 just above the plasmon, is looked for only where the plasmon lies under 5 eV.", "At 633 nm, depending on the polarisation, it reflects 49% across c and 54% along c, a contrast of 5 points.", "The absorption of a small sphere of it in water has no strong, clear peak between 0.5 and 5 eV, but rises to 69 μm² per μm³ by 5 eV. The sphere's plasmon needs ε₁ near −3.5 and a small ε₂.", "From 2.06 eV to 2.92 eV, ε₁ is negative for one polarisation and positive for another, and that is the widest of several such stretches. But to count as hyperbolic it has to be larger in size than ε₂ in both, and no such range is 0.05 eV wide. Within that stretch it comes nearest at 2.71 eV, where ε is 2.9 + 11i across c and −2.4 + 9.5i along c."]}, "run_times": {"this_property": ["r²SCAN single point with independent-particle optics (5 atoms, 512 k-points, 83 bands, k·p interpolation between the k-points): 63 s on 4 vCPUs (AMD EPYC)."]}}